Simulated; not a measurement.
{"formula": "Ni4Pd2O9", "space_group": "P-3c1", "property": "relaxed structure and formation energy", "method": {"name": "r²SCAN+U (U = 2.4 eV on Ni)", "program": "dft", "known_error": "On oxides and halides with a U in our tests, it missed measured formation enthalpies by 0.03 eV per atom and volumes by 1% on average. Its competing phases and elements may have used any of our builds. Put on one zero, their energies agreed within 0.13 meV per atom in nine of ten, but about one magnetic run in fifty ended in another state."}, "notes": ["A learned potential took the relaxation's first steps, and DFT finished it. No distortion of lower symmetry was looked for, except any that an order of spins or orbitals brings, so the crystal may be unstable against one.", "The hull is built from a list of measured and predicted phases of these elements, in the same method. Most of those were relaxed by a learned potential and then loosely by DFT, which in a few left the potential's cell as it was.", "The energies of the metals with a U, and of O₂, F₂ and Cl₂, each have a shift that is fitted to measured formation enthalpies.", "The states at the Fermi level are averaged over about 0.1 eV.", "A label such as Ni1 counts that element's sites, in the structure's order.", "The formation energy is relative to Ni's fitted energy, fcc Pd (ferromagnetic in r²SCAN, unlike the real metal; the moments lower that metal by about 10 meV per Pd atom) and O₂'s fitted energy.", "Our list of phases has no other structure of this formula, so none was compared.", "r²SCAN+U can choose the wrong magnetic order, or give one to a crystal that really has none."], "caution": "Some of these results are doubtful; see the notes after them.", "values": {"formation_energy_eV_per_atom": -0.866, "energy_above_hull_meV_per_atom": 40, "band_gap_eV": 0.0, "states_at_fermi_level_per_eV_per_atom": 0.24, "unenhanced_sommerfeld_coefficient_mJ_per_K2_per_mol_of_atoms": 0.58, "density_g_per_cm3": 6.63, "volume_Å3_per_atom": 9.88, "magnetic_order": "ferromagnetic", "kind_of_order_is_decided_in_this_method": false, "net_moment_μB_per_formula_unit": 6.0, "dimensions_of_bonding": 3, "is_polar": false, "nearest_neighbours_Å": {"Ni–O": 1.96, "Pd–O": 2.0}, "neighbours": {"Ni1": "6 O (3 at 1.96 and 3 at 2.01 Å) [NiO₆ octahedron, angles 83 to 99°]", "Ni2": "6 O (3 at 1.98 and 3 at 2.06 Å) [NiO₆ octahedron, angles 81 to 100°]", "Pd": "6 O (3 at 2.00 and 3 at 2.03 Å) [PdO₆ octahedron, angles 80 to 100°]", "O1": "2 Ni at 1.98 Å and 2 Pd at 2.03 Å", "O2": "3 Ni (1 at 1.96, 1 at 2.01 and 1 at 2.06 Å) and 1 Pd at 2.00 Å"}, "shortest_distances_of_other_pairs_Å": {"Ni–Ni": 2.66, "Pd–Pd": 2.72, "Ni–Pd": 2.93}, "lowest_mixture_of_other_formulas": [{"formula": "NiPdO3", "space_group": "R-3", "share_of_atoms": 0.667, "formation_energy_eV_per_atom": -0.86, "structure_is_by_analogy": true}, {"formula": "Ni7O8", "space_group": "Fm-3m", "share_of_atoms": 0.286, "formation_energy_eV_per_atom": -1.166, "structure_is_from": "our own calculations"}, {"formula": "O2", "share_of_atoms": 0.048}], "energy_above_that_mixture_meV_per_atom": 40}, "structure": {"cell": {"a": 5.017, "c": 13.597}, "sites": [["Ni", "4d", "1/3", "2/3", 0.013], ["Ni", "4d", "1/3", "2/3", 0.3176], ["Pd", "4c", 0, 0, 0.1499], ["O", "6f", 0.301, 0, 0.25], ["O", "12g", 0.0235, 0.3646, 0.9181]], "relaxed_in": "r²SCAN+U (U = 2.4 eV on Ni)", "before_relaxation": {"source": "a calculated one from the Alexandria database", "space_group": "P-3c1", "cell": {"a": 5.09, "c": 13.783}, "sites": [["Ni", "4d", "1/3", "2/3", 0.0145], ["Ni", "4d", "1/3", "2/3", 0.3176], ["Pd", "4c", 0, 0, 0.1498], ["O", "6f", 0.3012, 0, 0.25], ["O", "12g", 0.0259, 0.3642, 0.9174]]}}, "notes_on_the_results": {"notes": ["Through its 6 O, Ni1 shares a face with 1 Ni, edges with 3 Ni, and corners with 3 Ni (Ni–O–Ni 135°) and 6 Pd. Through its 6 O, Ni2 shares a face with 1 Ni, edges with 3 Pd, and corners with 6 Ni (Ni–O–Ni 120 to 135°) and 3 Pd. Through its 6 O, Pd shares a face with 1 Pd, edges with 3 Ni, and corners with 9 Ni.", "The relaxed crystal is itself among the listed phases, one from Alexandria.", "The magnetic order is undecided, since the lowest states are too close to rank with confidence.", "The Ni ions lie on a symmetry axis and, by a rough count from the net moment, may have their d level partly filled, and no run started from a Jahn–Teller distortion that alternates from ion to ion. So r²SCAN+U could have missed a gap that needs such a distortion, or an order of the orbitals or charges.", "Occupations of the d shells' natural orbitals, out of 1 for each spin, with U = 2.4 eV on Ni: Ni1, majority 1.00, 0.99 × 2, 0.89 × 2 and minority 1.00, 0.99 × 2, 0.22 × 2; Ni2, majority 0.99 × 3, 0.96 × 2 and minority 0.99 × 3, 0.18 × 2.", "The electrons with a U may settle in several states, and this is the lowest that a search found in this cell.", "Its Fermi level lies about 0.4 eV below a gap of about 0.7 eV, with 4 holes between them for every 30 atoms.", "The crystal comes out as a metal with its U, which suits insulators: a U favours moments, and an order of charges or orbitals that would open a gap can be missed."]}, "run_times": {"relaxation_and_ground_state": ["The learned potential PET-OMat, first guess at the structure, which DFT may not use (30 atoms): 8 s on 4 vCPUs (Intel Xeon).", "r²SCAN+U single point, 5 runs (30 atoms): from 16 s (36 k-points, spin-polarised, light settings) to 46 s (36 k-points, spin-polarised) on 4 vCPUs (Intel Xeon), summing to 2.3 min.", "r²SCAN+U single point, 16 runs (spin-polarised): from 9 s (30 atoms, 72 k-points, light settings) to 3.8 min (120 atoms, 36 k-points, light settings) on 16 vCPUs, summing to 10 min.", "r²SCAN+U search for the lowest filling of the orbitals, 2 runs (30 atoms, 9 k-points, spin-polarised, light settings): 31 to 72 s each on 4 vCPUs (Intel Xeon).", "r²SCAN+U relaxation, 3 runs (30 atoms, spin-polarised): from 21 s (72 k-points, 5 steps) to 43 s (144 k-points, 7 steps) on 16 vCPUs, summing to 97 s.", "r²SCAN+U single point with band energies, 2 runs (30 atoms, 400 k-points, spin-polarised): 58 s (bands at 38 k-points) and 68 s (bands at 122 k-points) on 16 vCPUs (Intel Xeon).", "Together these used 4.0 vCPU-hours."]}}